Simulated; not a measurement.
{"formula": "InSbO4", "space_group": "Cmmm", "property": "band gap", "method": {"name": "HSE06, without phonons or spin–orbit coupling, but for the values that name the coupling", "program": "dft", "known_error": "In our tests on 31 oxides and halides of Zn, Cd, Ga, In, Ge, Sn or Sb, HSE06's gap was nearly always narrower than the measured one, by 0.55 eV on average."}, "notes": ["The change that spin–orbit coupling makes to the gap is from HSE06 made self-consistent with it."], "structure": {"cell": {"a": 6.657, "b": 6.964, "c": 3.187}, "sites": [["In", "2a", 0, 0, 0], ["Sb", "2c", 0.5, 0, 0.5], ["O", "4h", 0.2083, 0, 0.5], ["O", "4i", 0, 0.3173, 0]], "relaxed_in": "r²SCAN", "starting_structure": "a calculated one from the Open Quantum Materials Database"}, "values": {"band_gap_eV": 2.49, "gap_type": "direct", "valence_top_at": "Γ", "conduction_bottom_at": "Γ", "least_direct_gap_eV": 2.49, "band_gap_with_spin_orbit_eV": 2.5, "least_direct_gap_with_spin_orbit_eV": 2.5}, "ground_state": {"method": "r²SCAN", "program": "dft", "energy_above_hull_meV_per_atom": 24, "band_gap_eV": 1.42, "band_gap_with_spin_orbit_eV": 1.42, "magnetic_order": "none"}, "notes_on_the_results": {"notes": ["The remaining notes are on the crystal's structure and ground state.", "The crystal lies 24 meV per atom above another structure of this formula, one from Alexandria in space group P2_1/c."]}, "run_times": {"this_property": ["HSE06 single point with band energies (6 atoms, 216 k-points, bands at 2 k-points): 12 s on 16 vCPUs (AMD EPYC).", "HSE06 single point (6 atoms, 54 k-points): 6 s on 16 vCPUs (AMD EPYC).", "HSE06+SOC single point (6 atoms, 54 k-points): 11 s on 16 vCPUs (AMD EPYC).", "Together these used 7.7 vCPU-minutes."]}}